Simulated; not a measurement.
{"material": "amorphous Hf₀.₉B₀.₁O₁.₄₂N₀.₃₅ on Si", "family": "amorphous insulators on silicon, germanium and other cubic channels", "design": {"channel": "Si", "host": "Hf", "guest": "B", "share": 0.1, "nitrogen": 0.2}, "what": "one cell of amorphous Hf₀.₉B₀.₁O₁.₄₂N₀.₃₅", "formula": "Hf35B4N14O55", "method": "Quenched from the melt with the learned potential PET-MAD, which also gave the vibrations, and relaxed with its cell in r²SCAN (our DFT code). The gap with vibrations is from one snapshot, so its difference from the gap at rest is noisy. A gap is at Γ. It passes over one filled level for every 20 anions, and up to as many empty ones that are spread over fewer than ten atoms. The optical permittivity is from r²SCAN in VASP.", "check_against_measurements": {"summary": "This method failed its check, against internal photoemission from one group on 12 channels and photoemission from seven groups on silicon. Between channels, a change in the insulator's conduction edge over the channel's valence edge was 0.68 eV off (root mean square), where 0.5 was allowed and predicting no change gives 0.70. A change of insulator was 0.69 eV off for electrons, against 0.64, and 0.87 for holes, against 0.92. Without silica, both were about twice as far off as predicting no change. Against internal photoemission, the conduction edges of insulators other than silica lay 0.5 eV too low on silicon, on average, and 0.5 eV too high on germanium. Barriers for holes were 0.7 eV too high on average, and Al₂O₃'s and HfO₂'s on silicon 0.9 to 2.3 eV too high. Nine of the alloy channels weren't compared, SiGe among them. The channel's gap, which the barrier for electrons subtracts, is unchecked, as are the density, the permittivity and the bonds.", "properties": {}}, "caveats": ["By our own rule, a cell is partly crystallised if its cations' strongest Bragg peak is over half a perfect crystal's. Glassy ones have 0.15 to 0.4 of it, and some lie between.", "The hybrid's gaps of these glasses can miss those of real films by about 2 eV either way. Silica's is 9.9 eV against a measured 8.9 (Afanas'ev and Stesmans, 2000)."], "quench_ps": 13.8, "partly_crystallised": false, "density_g_cm3": 8.375, "optical_permittivity_zz": 4.469, "gap_ev": {"r2scan": 3.49, "hse06": 4.347, "dielectric_dependent_pbe0": 4.883, "dielectric_dependent_pbe0_with_vibrations": 4.761}, "cations": {"B": {"anions_around": 3.0, "median_bond_angstrom": 1.411}, "Hf": {"anions_around": 6.057, "median_bond_angstrom": 2.121}}, "largest_force_left_ev_angstrom": 0.05, "structure_from_learned_potential": {"lattice_angstrom": [[11.3, 0.0, 0.0], [0.0, 11.3, 0.0], [0.0, 0.0, 11.3]], "sites_fractional": [["Hf", 0.7052, 0.371, 0.2594], ["B", 0.7428, 0.1445, 0.4205], ["Hf", 0.3501, 0.1026, 0.9924], ["O", 0.2565, 0.6149, 0.1322], ["Hf", 0.829, 0.8715, 0.5247], ["O", 0.4374, 0.114, 0.5899], ["Hf", 0.3053, 0.58, 0.9649], ["Hf", 0.5165, 0.8008, 0.0811], ["N", 0.0533, 0.8553, 0.8714], ["O", 0.8649, 0.8549, 0.3349], ["O", 0.3625, 0.4179, 0.9741], ["Hf", 0.3403, 0.4861, 0.6755], ["O", 0.3545, 0.4532, 0.4147], ["O", 0.0908, 0.248, 0.2939], ["O", 0.0469, 0.2205, 0.5386], ["O", 0.7298, 0.4829, 0.8367], ["Hf", 0.2815, 0.9159, 0.2117], ["O", 0.4291, 0.7079, 0.9504], ["B", 0.4564, 0.5005, 0.4598], ["Hf", 0.5929, 0.676, 0.8448], ["B", 0.6122, 0.91, 0.7276], ["Hf", 0.0689, 0.0931, 0.4031], ["O", 0.4477, 0.5016, 0.1948], ["N", 0.1661, 0.7624, 0.6467], ["Hf", 0.9682, 0.1769, 0.8483], ["N", 0.4348, 0.0144, 0.3207], ["N", 0.1932, 0.9696, 0.3579], ["Hf", 0.4735, 0.3668, 0.0958], ["Hf", 0.8855, 0.2951, 0.5469], ["O", 0.653, 0.3935, 0.0771], ["O", 0.5511, 0.2843, 0.2589], ["O", 0.0767, 0.3994, 0.1005], ["N", 0.4645, 0.9831, 0.0656], ["O", 0.6542, 0.6272, 0.6632], ["O", 0.863, 0.2578, 0.717], ["Hf", 0.8831, 0.5602, 0.4047], ["O", 0.6895, 0.0911, 0.1205], ["Hf", 0.8652, 0.8971, 0.8359], ["O", 0.3418, 0.6489, 0.5852], ["Hf", 0.5314, 0.1143, 0.2138], ["Hf", 0.7564, 0.1033, 0.697], ["O", 0.4929, 0.6078, 0.4157], ["N", 0.8732, 0.8914, 0.0578], ["O", 0.2014, 0.4002, 0.5904], ["N", 0.1202, 0.8241, 0.1805], ["Hf", 0.3359, 0.0287, 0.4776], ["Hf", 0.0762, 0.9245, 0.6621], ["O", 0.6412, 0.8628, 0.956], ["O", 0.2208, 0.0114, 0.0711], ["O", 0.5178, 0.1854, 0.9339], ["O", 0.2486, 0.198, 0.4539], ["Hf", 0.0965, 0.6841, 0.7994], ["O", 0.6835, 0.0728, 0.3414], ["O", 0.8591, 0.6879, 0.5181], ["O", 0.7348, 0.5259, 0.3245], ["O", 0.6464, 0.8097, 0.4753], ["O", 0.3185, 0.1109, 0.82], ["O", 0.4195, 0.8612, 0.4983], ["N", 0.7313, 0.9161, 0.6835], ["O", 0.4942, 0.5289, 0.7812], ["O", 0.8992, 0.3005, 0.9624], ["Hf", 0.838, 0.6342, 0.6969], ["O", 0.6308, 0.2573, 0.7002], ["O", 0.9456, 0.0812, 0.2567], ["Hf", 0.0566, 0.9256, 0.0381], ["Hf", 0.8084, 0.9701, 0.2142], ["Hf", 0.6393, 0.4372, 0.6865], ["N", 0.9435, 0.0339, 0.7355], ["O", 0.5802, 0.0251, 0.7737], ["O", 0.1756, 0.5004, 0.2964], ["O", 0.6309, 0.6541, 0.0377], ["O", 0.7928, 0.4569, 0.5875], ["O", 0.1125, 0.2454, 0.7892], ["Hf", 0.4712, 0.1751, 0.7475], ["Hf", 0.7919, 0.7261, 0.0351], ["Hf", 0.0805, 0.5673, 0.1431], ["Hf", 0.5161, 0.7298, 0.5776], ["O", 0.7845, 0.0721, 0.8837], ["N", 0.0027, 0.9332, 0.4939], ["O", 0.3637, 0.3143, 0.7182], ["O", 0.0207, 0.1106, 0.0142], ["N", 0.41, 0.7755, 0.2356], ["N", 0.5348, 0.8116, 0.7361], ["O", 0.2472, 0.5728, 0.7942], ["O", 0.756, 0.269, 0.4027], ["O", 0.6475, 0.8563, 0.206], ["Hf", 0.3367, 0.5979, 0.2917], ["Hf", 0.9984, 0.2477, 0.1386], ["B", 0.2339, 0.7132, 0.5545], ["Hf", 0.8036, 0.437, 0.9923], ["N", 0.7891, 0.7166, 0.8587], ["O", 0.8548, 0.3403, 0.1814], ["O", 0.3876, 0.2104, 0.1304], ["O", 0.202, 0.0399, 0.6131], ["N", 0.806, 0.1073, 0.5215], ["O", 0.8895, 0.5781, 0.0665], ["Hf", 0.6268, 0.0406, 0.9629], ["Hf", 0.2138, 0.221, 0.6545], ["O", 0.9885, 0.6432, 0.2931], ["O", 0.9836, 0.5622, 0.7495], ["Hf", 0.1677, 0.3661, 0.4137], ["O", 0.5038, 0.453, 0.5613], ["Hf", 0.0631, 0.813, 0.3526], ["Hf", 0.5297, 0.8618, 0.3472], ["O", 0.9244, 0.7979, 0.6851], ["O", 0.1226, 0.6198, 0.9695], ["O", 0.9845, 0.4207, 0.4451], ["O", 0.2044, 0.7129, 0.4334]]}, "structure_after_r2scan": {"lattice_angstrom": [[11.251, 0.014, -0.195], [0.014, 11.022, -0.177], [-0.195, -0.177, 11.783]], "sites_fractional": [["Hf", 0.692, 0.3831, 0.2404], ["B", 0.7291, 0.1707, 0.4161], ["Hf", 0.3515, 0.0716, 0.9969], ["O", 0.2847, 0.5744, 0.1216], ["Hf", 0.8199, 0.863, 0.5182], ["O", 0.4482, 0.1013, 0.5965], ["Hf", 0.3231, 0.5737, 0.9568], ["Hf", 0.5463, 0.7884, 0.0871], ["N", 0.9977, 0.8204, 0.9168], ["O", 0.8543, 0.8421, 0.3433], ["O", 0.3764, 0.4063, 0.9646], ["Hf", 0.3311, 0.4844, 0.6795], ["O", 0.3659, 0.4277, 0.3978], ["O", 0.0879, 0.2634, 0.2919], ["O", 0.0306, 0.2187, 0.5347], ["O", 0.7193, 0.4897, 0.8416], ["Hf", 0.2776, 0.8941, 0.2162], ["O", 0.4504, 0.7021, 0.9586], ["B", 0.4486, 0.4882, 0.4652], ["Hf", 0.6035, 0.6856, 0.8409], ["B", 0.6137, 0.9197, 0.7225], ["Hf", 0.0714, 0.1019, 0.3945], ["O", 0.4944, 0.4733, 0.1906], ["N", 0.1751, 0.7743, 0.6942], ["Hf", 0.9744, 0.1836, 0.8514], ["N", 0.4305, 0.0053, 0.321], ["N", 0.1884, 0.9633, 0.3548], ["Hf", 0.4823, 0.33, 0.0728], ["Hf", 0.8741, 0.3065, 0.5474], ["O", 0.6572, 0.3782, 0.0608], ["O", 0.5627, 0.2603, 0.2355], ["O", 0.0871, 0.4092, 0.106], ["N", 0.4832, 0.9672, 0.0598], ["O", 0.6458, 0.6258, 0.661], ["O", 0.8637, 0.2494, 0.7174], ["Hf", 0.8808, 0.5656, 0.382], ["O", 0.7018, 0.0863, 0.1183], ["Hf", 0.8694, 0.907, 0.8011], ["O", 0.3255, 0.6506, 0.5934], ["Hf", 0.5386, 0.085, 0.2107], ["Hf", 0.7276, 0.1307, 0.6947], ["O", 0.4854, 0.5996, 0.4286], ["N", 0.8757, 0.8874, 0.1012], ["O", 0.1958, 0.41, 0.5756], ["N", 0.1241, 0.7984, 0.1854], ["Hf", 0.3404, 0.0379, 0.4721], ["Hf", 0.0831, 0.9269, 0.6378], ["O", 0.6601, 0.8602, 0.9599], ["O", 0.2255, 0.9823, 0.076], ["O", 0.5149, 0.1814, 0.9436], ["O", 0.241, 0.2028, 0.4487], ["Hf", 0.0929, 0.6825, 0.8202], ["O", 0.6845, 0.0803, 0.3442], ["O", 0.8536, 0.6773, 0.5114], ["O", 0.7221, 0.5384, 0.3177], ["O", 0.6388, 0.8021, 0.4813], ["O", 0.3177, 0.0823, 0.8325], ["O", 0.4114, 0.8589, 0.4952], ["N", 0.7264, 0.9364, 0.6677], ["O", 0.4849, 0.5349, 0.7803], ["O", 0.9006, 0.3117, 0.9638], ["Hf", 0.836, 0.6296, 0.6829], ["O", 0.6043, 0.2636, 0.7266], ["O", 0.949, 0.0826, 0.2623], ["Hf", 0.0426, 0.9256, 0.0555], ["Hf", 0.8072, 0.9731, 0.2335], ["Hf", 0.6255, 0.4412, 0.6978], ["N", 0.9992, 0.0233, 0.7576], ["O", 0.5826, 0.03, 0.7833], ["O", 0.1924, 0.5255, 0.3009], ["O", 0.6737, 0.6529, 0.0308], ["O", 0.7817, 0.4519, 0.6081], ["O", 0.1056, 0.2648, 0.7824], ["Hf", 0.4472, 0.1623, 0.7552], ["Hf", 0.8322, 0.7414, 0.0003], ["Hf", 0.0998, 0.5896, 0.1422], ["Hf", 0.506, 0.7306, 0.5813], ["O", 0.795, 0.0732, 0.8688], ["N", 0.9877, 0.9524, 0.4845], ["O", 0.3417, 0.3036, 0.7136], ["O", 0.0257, 0.1174, 0.019], ["N", 0.4213, 0.7551, 0.2303], ["N", 0.5378, 0.8187, 0.7329], ["O", 0.2393, 0.5588, 0.8006], ["O", 0.7611, 0.2874, 0.3818], ["O", 0.6338, 0.8823, 0.225], ["Hf", 0.3736, 0.5679, 0.2696], ["Hf", 0.9962, 0.2684, 0.1356], ["B", 0.2186, 0.7232, 0.5913], ["Hf", 0.8001, 0.4509, 0.9939], ["N", 0.785, 0.7286, 0.8267], ["O", 0.8552, 0.3715, 0.1778], ["O", 0.3831, 0.1886, 0.1255], ["O", 0.2081, 0.0487, 0.6016], ["N", 0.7622, 0.1543, 0.5311], ["O", 0.9159, 0.5869, 0.0474], ["Hf", 0.6416, 0.0417, 0.9636], ["Hf", 0.183, 0.2324, 0.6406], ["O", 0.9908, 0.6438, 0.2857], ["O", 0.9809, 0.5656, 0.7514], ["Hf", 0.1702, 0.3836, 0.4023], ["O", 0.4846, 0.4482, 0.5702], ["Hf", 0.0565, 0.8158, 0.3597], ["Hf", 0.5217, 0.8483, 0.3534], ["O", 0.9259, 0.806, 0.6631], ["O", 0.1503, 0.6371, 0.9774], ["O", 0.9779, 0.4306, 0.4428], ["O", 0.158, 0.7435, 0.4874]]}, "run_times": ["r²SCAN and HSE06 on the channel's crystal in our DFT code (8 atoms): 26 s on 16 vCPUs (Intel Xeon).", "melt, quench and vibrations of the glass with PET-MAD, 6 runs (108 atoms): 950 to 2,471 s each on 4 vCPUs (AMD EPYC, Intel Xeon).", "r²SCAN relaxation of the glass in our DFT code, 6 runs (108 atoms): 266 to 826 s each on 16 vCPUs (AMD EPYC, Intel Xeon).", "levels of the glass in our DFT code, once with HSE06 and twice with dielectric-dependent PBE0, 6 runs (108 atoms): 494 to 884 s each on 16 vCPUs (AMD EPYC, Intel Xeon).", "melt and quench of the insulator on the channel with PET-MAD, 10 runs (219 atoms): 576 to 1,188 s each on 16 vCPUs (AMD EPYC, Intel Xeon).", "r²SCAN relaxation of the stack in our DFT code, 10 runs (219 atoms): 165 to 407 s each on 16 vCPUs (AMD EPYC, Intel Xeon)."]}